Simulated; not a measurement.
{"formula": "BaAg2Se2", "space_group": "I4_1/amd", "property": "effective masses", "method": {"name": "r²SCAN+rVV10 without spin–orbit coupling or phonons, as the bare bands' conductivity masses, averaged over each edge's carriers at 300 K", "program": "The DFT code and BoltzTraP2 26.3.1", "known_error": "In our tests against HSE06 with spin–orbit coupling, r²SCAN's mean masses were 8% off for the electrons of 12 semiconductors and 13% off for the holes of nine, which were mostly too light."}, "notes": ["A carrier's mass is the harmonic mean over directions.", "The distance to the next band is the least at one k-point, among the states within 0.1 eV of the edge.", "Spin–orbit coupling splits a degenerate valence top, and can make the holes' density-of-states mass lighter.", "Coordinates of k are in the reciprocal axes of the conventional cell.", "The remaining notes are on the crystal's structure and ground state.", "r²SCAN+rVV10 puts Cu's and Ag's filled d levels too high, so such a compound's gap is typically 0.6 to 1.1 eV too narrow, and can close."], "caution": "Some of these results are doubtful; see the notes after them.", "structure": {"origin_choice": 2, "cell": {"a": 6.506, "c": 13.618}, "sites": [["Ag", "8c", 0, 0, 0], ["Ba", "4b", 0, 0.25, 0.375], ["Se", "8e", 0, 0.25, 0.1384]], "relaxed_in": "r²SCAN+rVV10", "starting_structure": "a calculated one, made by putting other elements into a structure from the Materials Project or the Crystallography Open Database and relaxing it with the learned potential PET-OMat"}, "values": {"electron_mass_mₑ": 0.43, "electron_masses_by_direction_mₑ": {"in the ab plane": 0.86, "along c": 0.21}, "electron_density_of_states_mass_mₑ": 0.76, "effective_density_of_conduction_states_at_300_K_per_cm3": 1.7e+19, "conduction_bottom_at": "Γ", "distance_to_the_next_conduction_band_eV": 0.0, "hole_mass_mₑ": 0.7, "hole_masses_by_direction_mₑ": {"in the ab plane": 0.55, "along c": 1.6}, "hole_density_of_states_mass_mₑ": 1.8, "effective_density_of_valence_states_at_300_K_per_cm3": 5.9e+19, "valence_top_at": "zone-boundary point k = (0, 0, 1)", "distance_to_the_next_valence_band_eV": 0.0}, "ground_state": {"method": "r²SCAN+rVV10", "program": "dft", "energy_above_hull_meV_per_atom": 60, "magnetic_order": "none"}, "notes_on_the_results": {"notes": ["Two bands meet at the valence top, to within 5 meV.", "With spin–orbit coupling the valence top is at Γ, so the holes' masses may differ from these.", "The remaining notes are on the crystal's structure and ground state.", "The crystal lies 60 meV per atom above another structure of this formula, one built by analogy with a form of BaAg₂Te₂, in space group Pnma."]}, "run_times": {"this_property": ["r²SCAN+rVV10 single point with band energies (10 atoms, 32 k-points, bands at 27 k-points): 18 s on 4 vCPUs (Intel Xeon).", "r²SCAN+rVV10 single point with band energies, 5 runs (10 atoms, 32 k-points): from 9 s (bands at 252 k-points) to 24 s (bands at 246 k-points) on 16 vCPUs, summing to 73 s.", "BoltzTraP2, band interpolation and Boltzmann transport (10 atoms, 7 bands, 647 irreducible k-points): 12 s on 4 vCPUs (AMD EPYC).", "Together these used 21 vCPU-minutes."]}}